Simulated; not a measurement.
{"formula": "Cs3LaPu2Te6", "space_group": "C2/m", "property": "electric field gradients and quadrupole couplings", "method": {"name": "r²SCAN+rVV10", "program": "dft", "known_error": "In our tests on 74 crystals, none a known magnet or with a U, 83 quadrupole couplings lay typically 10% from the measured ones, but small ones can be far off, and in four salts with nearly degenerate d orbitals Fe's Mössbauer splittings were mostly 1.6 to 3 times too large."}, "notes": ["The gradients are for atoms at rest. Vzz is the tensor's principal value of largest size. A coupling is the size of eQVzz/h, for the isotope's tabulated quadrupole moment Q (Stone, IAEA, INDC(NDS)-0833, 2021). A site's number counts its element's sites in the structure's order.", "Spin–orbit coupling is left out, which can move the gradients at and beside Pu and Te. In our tests it moved some heavy elements' by next to nothing, and Bi's in Bi₂Se₃ by over half.", "The remaining notes are on the crystal's structure and ground state.", "A partly filled 5f shell has several states in r²SCAN, and a calculation can end in one that is up to 0.1 eV per atom above the lowest, with another gap and another ranking of the magnetic orders.", "With moments on an open 5f shell, the gap in r²SCAN+rVV10 was typically one to two thirds of HSE06's in our tests, both without spin–orbit coupling, which may narrow them.", "With spin–orbit coupling a gap in r²SCAN+rVV10 is usually too narrow, so it needn't be nearer the real one than the gap without.", "r²SCAN+rVV10 can choose the wrong magnetic order, or give one to a crystal that really has none."], "caution": "The crystal's structure or ground state is in some doubt; see the notes after the results.", "values": {"sites": {"Cs1": {"Vzz_1e21_V_per_m2": -8.97, "asymmetry": 0.02, "isotope": "133Cs", "quadrupole_coupling_size_MHz": 0.744, "highest_NQR_line_MHz": 0.159}, "Cs2": {"Vzz_1e21_V_per_m2": -8.87, "asymmetry": 0.01, "isotope": "133Cs", "quadrupole_coupling_size_MHz": 0.735, "highest_NQR_line_MHz": 0.158}, "La": {"Vzz_1e21_V_per_m2": 2.86, "asymmetry": 0.09, "Vzz_axis": "at 59° to its shortest bond (to Te)", "isotope": "139La", "quadrupole_coupling_size_MHz": 14.2, "highest_NQR_line_MHz": 3.05}, "Pu": {"Vzz_1e21_V_per_m2": null}, "Te1": {"Vzz_1e21_V_per_m2": -2.07, "asymmetry": 0.33}, "Te2": {"Vzz_1e21_V_per_m2": 2.19, "asymmetry": 0.37}}}, "structure": {"cell": {"a": 8.077, "b": 13.983, "c": 9.222, "beta": 106.92}, "sites": [["Cs", "2a", 0, 0, 0], ["Cs", "4g", 0, 0.3355, 0], ["La", "2d", 0, 0.5, 0.5], ["Pu", "4h", 0, 0.1668, 0.5], ["Te", "4i", 0.2252, 0, 0.6941], ["Te", "8j", 0.235, 0.3302, 0.6953]], "relaxed_in": "r²SCAN+rVV10", "starting_structure": "a calculated one from the Alexandria database"}, "ground_state": {"method": "r²SCAN+rVV10", "program": "dft", "energy_above_hull_meV_per_atom": 0, "magnetic_order": "antiferromagnetic"}, "notes_on_the_results": {"notes": ["In 10²¹ V/m², Vzz comes out as +6.71 (asymmetry 0.76) at Pu. That isn't given as a value, since the f shell may be partly filled, and this calculation can't be relied on for which of its orbitals are filled.", "The gradients are those of the magnetic state, whose order, uneven filling of the orbitals or slight distortion can give a site a gradient or an asymmetry that the structure's symmetry forbids. Where it makes a site's atoms differ, the largest is given. Vzz runs from −2.07 to +1.27 at Te1 and from −2.16 to +2.19 at Te2. An NQR line leaves out the hyperfine field of that order, which would split it.", "The remaining notes are on the crystal's structure and ground state.", "The ground state's moments on plutonium are the spins alone, without the orbital moments that spin–orbit coupling brings. The real moments on plutonium, and their order, may be quite different, or they may vanish.", "The ground state's band edges weren't searched for again with spin–orbit coupling, so its gap with that may be too wide."]}, "run_times": {"this_property": ["r²SCAN+rVV10 single point with electric field gradients (48 atoms, 36 k-points, spin-polarised): 14 min on 16 vCPUs (Intel Xeon)."]}}